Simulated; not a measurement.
{"formula": "Sr2Mn3O8", "space_group": "C2/m", "property": "infrared spectrum", "method": {"name": "r²SCAN+U (U = 1.7 eV on Mn), from the harmonic vibrations at Γ and the Born charges, with those charges from Berry phases, and with the electronic permittivity in HSE06", "program": "dft", "known_error": "In our tests of r²SCAN on 200 measured infrared and Raman lines of 41 crystals, half of the frequencies were within 1.6% and nine in ten within 7%, soft ones worst, but no intensity was compared with a measurement; none of those tests was on a magnet."}, "notes": ["In our tests HSE06's electronic permittivity was 5% below the measured one in MnO, and 7 to 25% below PBEsol+U's in four oxides.", "By symmetry, the optical modes are 10Ag + 8Bg, seen in Raman spectra alone; and 7Au + 11Bu, seen in infrared spectra alone.", "Only a few kinds of bond are examined in naming a mode's motion, so it may also stretch others.", "The magnetic order has less symmetry than the atoms, and the modes are averaged over its domains, so any splitting that it causes is left out.", "The lines are at their harmonic, transverse frequencies. Stability away from Γ wasn't calculated. Intensities are areas, averaged over directions and for a mole of the formula as it's written. A relative one has the largest as 100, and is null where symmetry forbids the line. Brackets give the direction of the field that is absorbed. Only the main shares of the kinetic energy are given.", "The remaining notes are on the crystal's structure and ground state.", "In our tests on oxides, the gap in r²SCAN with a U missed measured ones by 0.5 eV on average, and was about as often too wide as too narrow.", "r²SCAN+U can choose the wrong magnetic order, or give one to a crystal that really has none."], "caution": "Some of these results are doubtful; see the notes after them.", "structure": {"cell": {"a": 11.607, "b": 5.912, "c": 5.023, "beta": 109.32}, "sites": [["Sr", "4i", 0.2769, 0, 0.8282], ["Mn", "2a", 0, 0, 0], ["Mn", "4h", 0, 0.2578, 0.5], ["O", "4i", 0.0915, 0, 0.3971], ["O", "4i", 0.4006, 0, 0.5274], ["O", "8j", 0.0928, 0.2198, 0.8845]], "relaxed_in": "r²SCAN+U (U = 1.7 eV on Mn)", "starting_structure": "a calculated one from the Alexandria database"}, "values": {"infrared_active_lines": 18, "strongest_line_cm-1": 386, "its_intensity_km_per_mol": 1698, "total_intensity_km_per_mol": 11551, "highest_polar_longitudinal_frequency_cm-1": 718, "lines": [{"frequency_cm-1": 144, "symmetry": "Au (∥ b)", "relative_intensity": 5, "raman_active": false, "kinetic_energy": "Sr 57%, Mn 28%"}, {"frequency_cm-1": 148, "symmetry": "Bg", "relative_intensity": null, "raman_active": true, "kinetic_energy": "Sr 78%"}, {"frequency_cm-1": 151, "symmetry": "Ag", "relative_intensity": null, "raman_active": true, "kinetic_energy": "Sr 97%"}, {"frequency_cm-1": 154, "symmetry": "Bu (⊥ b)", "relative_intensity": 4, "raman_active": false, "kinetic_energy": "Sr 57%, Mn 25%, O 19%"}, {"frequency_cm-1": 155, "symmetry": "Ag", "relative_intensity": null, "raman_active": true, "kinetic_energy": "Sr 99%"}, {"frequency_cm-1": 195, "symmetry": "Bu (⊥ b)", "relative_intensity": 21, "raman_active": false, "kinetic_energy": "Sr 47%, O 35%, Mn 18%"}, {"frequency_cm-1": 223, "symmetry": "Bg", "relative_intensity": null, "raman_active": true, "kinetic_energy": "O 51%, Mn 39%"}, {"frequency_cm-1": 243, "symmetry": "Bu (⊥ b)", "relative_intensity": 10, "raman_active": false, "kinetic_energy": "Mn 62%, O 24%"}, {"frequency_cm-1": 259, "symmetry": "Bg", "relative_intensity": null, "raman_active": true, "kinetic_energy": "Mn 57%, O 37%"}, {"frequency_cm-1": 271, "symmetry": "Ag", "relative_intensity": null, "raman_active": true, "kinetic_energy": "O 98%"}, {"frequency_cm-1": 275, "symmetry": "Au (∥ b)", "relative_intensity": 46, "raman_active": false, "kinetic_energy": "Mn 76%, O 21%"}, {"frequency_cm-1": 313, "symmetry": "Bg", "relative_intensity": null, "raman_active": true, "kinetic_energy": "Mn 51%, O 44%"}, {"frequency_cm-1": 330, "symmetry": "Bu (⊥ b)", "relative_intensity": 19, "raman_active": false, "kinetic_energy": "O 61%, Mn 36%"}, {"frequency_cm-1": 332, "symmetry": "Au (∥ b)", "relative_intensity": 16, "raman_active": false, "kinetic_energy": "O 98%"}, {"frequency_cm-1": 367, "symmetry": "Bu (⊥ b)", "relative_intensity": 35, "raman_active": false, "kinetic_energy": "O 67%, Mn 32%"}, {"frequency_cm-1": 378, "symmetry": "Bg", "relative_intensity": null, "raman_active": true, "kinetic_energy": "O 92%", "motion": "stretches Mn–O"}, {"frequency_cm-1": 386, "symmetry": "Au (∥ b)", "relative_intensity": 100, "raman_active": false, "kinetic_energy": "O 71%, Mn 29%", "motion": "stretches Mn–O"}, {"frequency_cm-1": 386, "symmetry": "Ag", "relative_intensity": null, "raman_active": true, "kinetic_energy": "O 54%, Mn 44%"}, {"frequency_cm-1": 403, "symmetry": "Bu (⊥ b)", "relative_intensity": 60, "raman_active": false, "kinetic_energy": "O 80%, Mn 19%", "motion": "stretches Mn–O"}, {"frequency_cm-1": 428, "symmetry": "Ag", "relative_intensity": null, "raman_active": true, "kinetic_energy": "O 64%, Mn 36%"}, {"frequency_cm-1": 437, "symmetry": "Ag", "relative_intensity": null, "raman_active": true, "kinetic_energy": "O 96%", "motion": "stretches Mn–O"}, {"frequency_cm-1": 438, "symmetry": "Bu (⊥ b)", "relative_intensity": 46, "raman_active": false, "kinetic_energy": "Mn 65%, O 34%"}, {"frequency_cm-1": 473, "symmetry": "Bg", "relative_intensity": null, "raman_active": true, "kinetic_energy": "O 88%", "motion": "stretches Mn–O"}, {"frequency_cm-1": 482, "symmetry": "Au (∥ b)", "relative_intensity": 91, "raman_active": false, "kinetic_energy": "O 89%", "motion": "stretches Mn–O"}, {"frequency_cm-1": 492, "symmetry": "Bu (⊥ b)", "relative_intensity": 93, "raman_active": false, "kinetic_energy": "O 93%", "motion": "stretches Mn–O"}, {"frequency_cm-1": 499, "symmetry": "Bg", "relative_intensity": null, "raman_active": true, "kinetic_energy": "O 87%", "motion": "stretches Mn–O"}, {"frequency_cm-1": 560, "symmetry": "Ag", "relative_intensity": null, "raman_active": true, "kinetic_energy": "O 96%", "motion": "stretches Mn–O"}, {"frequency_cm-1": 562, "symmetry": "Bu (⊥ b)", "relative_intensity": 36, "raman_active": false, "kinetic_energy": "O 78%, Mn 22%", "motion": "stretches Mn–O"}, {"frequency_cm-1": 564, "symmetry": "Au (∥ b)", "relative_intensity": 24, "raman_active": false, "kinetic_energy": "O 87%", "motion": "stretches Mn–O"}, {"frequency_cm-1": 566, "symmetry": "Bg", "relative_intensity": null, "raman_active": true, "kinetic_energy": "O 90%", "motion": "stretches Mn–O"}, {"frequency_cm-1": 573, "symmetry": "Ag", "relative_intensity": null, "raman_active": true, "kinetic_energy": "O 93%", "motion": "stretches Mn–O"}, {"frequency_cm-1": 600, "symmetry": "Au (∥ b)", "relative_intensity": 2, "raman_active": false, "kinetic_energy": "O 92%", "motion": "stretches Mn–O"}, {"frequency_cm-1": 607, "symmetry": "Bu (⊥ b)", "relative_intensity": 45, "raman_active": false, "kinetic_energy": "O 68%, Mn 32%", "motion": "stretches Mn–O"}, {"frequency_cm-1": 626, "symmetry": "Bu (⊥ b)", "relative_intensity": 27, "raman_active": false, "kinetic_energy": "O 87%", "motion": "stretches Mn–O"}, {"frequency_cm-1": 635, "symmetry": "Ag", "relative_intensity": null, "raman_active": true, "kinetic_energy": "O 99%", "motion": "stretches Mn–O"}, {"frequency_cm-1": 669, "symmetry": "Ag", "relative_intensity": null, "raman_active": true, "kinetic_energy": "O 97%", "motion": "stretches Mn–O"}]}, "ground_state": {"method": "r²SCAN+U", "program": "dft", "energy_above_hull_meV_per_atom": 17, "magnetic_order": "antiferromagnetic"}, "notes_on_the_results": {"notes": ["The second strongest line, at 492 cm⁻¹, is 93% as strong as the strongest, so a small error could make them change places.", "The Born charges, as means over directions and each element's atoms, are 2.72 for Sr, 3.93 for Mn and −2.16 for O. A line's dipole needn't follow from the mean Born charges, since their principal values run from 2.21 to 3.70 for Sr, from 1.45 to 6.82 for Mn and from −3.48 to −0.86 for O."]}, "run_times": {"this_property": ["r²SCAN+U finite-difference Γ-point phonons with their ground state (26 atoms, 60 k-points, spin-polarised): 13 min on 16 vCPUs (AMD EPYC).", "r²SCAN+U single point with Berry-phase polarisation, 40 runs (26 atoms, 90 k-points, spin-polarised): 21 to 60 s each on 16 vCPUs (AMD EPYC), summing to 32 min.", "HSE06 single point (26 atoms, 16 k-points, spin-polarised): 33 s on 16 vCPUs (AMD EPYC).", "HSE06 DFPT permittivity and Born charges with their ground state (26 atoms, 16 k-points, further k-points of its own for the field's response, spin-polarised): 8.7 min on 32 vCPUs (AMD EPYC).", "Together these used 17 vCPU-hours."]}}